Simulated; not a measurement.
{"formula": "C13H13ClO5", "space_group": "C2", "property": "effective masses", "method": {"name": "r²SCAN+rVV10 without spin–orbit coupling or phonons, as the bare bands' conductivity masses, averaged over each edge's carriers at 300 K", "program": "The DFT code and BoltzTraP2 26.3.1"}, "notes": ["A carrier's mass is the harmonic mean over directions.", "The distance to the next band is the least at one k-point, among the states within 0.1 eV of the edge.", "A density-of-states mass gives the effective density of states at 300 K, and can lie under the conductivity mass where a band isn't parabolic.", "Values are capped at 50 mₑ. A heavier mass is only rough, and the interpolation's noise can make it far too light.", "Coordinates of k are in the reciprocal axes of the conventional cell.", "The remaining notes are on the crystal's structure and ground state.", "In a crystal of molecules, the gap in r²SCAN+rVV10 was typically 35 to 45% narrower than by G₀W₀ in our tests."], "values": {"electron_mass_mₑ": 34, "electron_masses_by_direction_mₑ": {"along c": 13, "normal to the bc plane": "over 50", "along b": "over 50"}, "electron_density_of_states_mass_mₑ": 16, "effective_density_of_conduction_states_at_300_K_per_cm3": 1.6e+21, "conduction_bottom_at": "zone-boundary point k = (1, 0, 0)", "distance_to_the_next_conduction_band_eV": 0.03, "hole_mass_mₑ": 25, "hole_masses_by_direction_mₑ": {"along c": 8.9, "normal to the bc plane": "over 50", "along b": "over 50"}, "hole_density_of_states_mass_mₑ": 15, "effective_density_of_valence_states_at_300_K_per_cm3": 1.4e+21, "valence_top_at": "Γ", "distance_to_the_next_valence_band_eV": 0.0}, "structure": {"cell": {"a": 21.778, "b": 9.103, "c": 6.434, "beta": 107.07}, "sites": [["C", "4c", -0.0005, 0, 0.2462], ["C", "4c", 0.0114, 0.268, 0.7602], ["C", "4c", 0.02, 0.4079, 0.2791], ["C", "4c", 0.0282, 0.1412, 0.2756], ["C", "4c", 0.0669, 0.9857, 0.8129], ["C", "4c", 0.0776, 0.2528, 0.8236], ["C", "4c", 0.0842, 0.4158, 0.3568], ["C", "4c", 0.0961, 0.1558, 0.3419], ["C", "4c", 0.1049, 0.1123, 0.8469], ["C", "4c", 0.1233, 0.5496, 0.4303], ["C", "4c", 0.1749, 0.5758, 0.3187], ["C", "4c", 0.2005, 0.9699, 0.9331], ["C", "4c", 0.2182, 0.7051, 0.4176], ["H", "4c", 0.0079, 0.5083, 0.7453], ["H", "4c", 0.0805, 0.912, 0.3119], ["H", "4c", 0.0872, 0.8766, 0.8338], ["H", "4c", 0.0915, 0.6446, 0.4093], ["H", "4c", 0.1088, 0.3479, 0.8535], ["H", "4c", 0.149, 0.5389, 0.6041], ["H", "4c", 0.1866, 0.9061, 0.0556], ["H", "4c", 0.1887, 0.9085, 0.7805], ["H", "4c", 0.189, 0.8049, 0.3994], ["H", "4c", 0.2031, 0.4763, 0.32], ["H", "4c", 0.2119, 0.1321, 0.343], ["H", "4c", 0.2516, 0.9936, 0.9896], ["H", "4c", 0.2541, 0.721, 0.3305], ["O", "4c", 0.0355, 0.8783, 0.2766], ["O", "4c", 0.1219, 0.2923, 0.3853], ["O", "4c", 0.1354, 0.0534, 0.3667], ["O", "4c", 0.1693, 0.1098, 0.9034], ["O", "4c", 0.2471, 0.6809, 0.6415], ["Cl", "4c", 0.137, 0.6168, 0.0328]], "relaxed_in": "r²SCAN+rVV10", "starting_structure": "a measured one from the Crystallography Open Database"}, "ground_state": {"method": "r²SCAN+rVV10", "program": "dft", "energy_above_hull_meV_per_atom": 221, "magnetic_order": "none"}, "notes_on_the_results": {"notes": ["Electrons, whose edge lies at the zone-boundary point k = (1, 0, 0): 12.9 mₑ along c, 120 normal to the bc plane and 490 along b, with a harmonic mean of 34.2. Their density-of-states mass, with all bands and valleys, is 15.7 mₑ. At the edge's own wavevector, the next band lies 0.42 eV higher. Among the states within 0.1 eV of the edge, that vertical distance falls to about 0.03 eV.", "The valence band comes within 0.02 eV of its top at the zone-boundary point k = (1, 0, 0) too.", "Holes, whose edge lies at Γ: 8.87 mₑ along c, 330 normal to the bc plane and 410 along b, with a harmonic mean of 25.4. Their band comes within 0.02 eV of that edge at the zone-boundary point k = (1, 0, 0), where the gap counts as direct. Their density-of-states mass, with all bands and valleys, is 14.7 mₑ. At the edge's own wavevector, the next band lies 0.05 eV lower. Among the states within 0.1 eV of the edge, that vertical distance falls to zero."], "on_the_method": {"known_error": "We have no test on crystals of molecules or on bands as narrow as its electrons' and holes', whose masses depend strongly on the functional, and whose real carriers often hop as small polarons."}}, "run_times": {"this_property": ["r²SCAN+rVV10 single point with band energies, 6 runs (64 atoms, 16 k-points): from 16 s (bands at 2 k-points) to 6.0 min (bands at 320 k-points) on 16 vCPUs, summing to 13 min.", "BoltzTraP2, band interpolation and Boltzmann transport (64 atoms, 7 bands, 256 irreducible k-points): 3 s on 4 vCPUs (AMD EPYC).", "Together these used 3.4 vCPU-hours."]}}